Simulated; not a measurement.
{"formula": "K3TlU2Se6", "space_group": "C2/m", "property": "effective masses", "method": {"name": "r²SCAN+rVV10 without spin–orbit coupling or phonons, as the bare bands' conductivity masses, averaged over each edge's carriers at 300 K", "program": "The DFT code and BoltzTraP2 26.3.1"}, "notes": ["A carrier's mass is the harmonic mean over directions.", "The distance to the next band is the least at one k-point, among the states within 0.1 eV of the edge.", "The masses are averaged over magnetic domains.", "A density-of-states mass is that of one band with both spins which would hold as many carriers.", "The moments are held in their order, which a real crystal may have lost at 300 K. Another order, even of nearly the same energy, can halve or double a heavy mass.", "Values are capped at 50 mₑ. A heavier mass is only rough, and the interpolation's noise can make it far too light.", "In reality an actinide's 5f bands are much changed by spin–orbit coupling and by correlation, which are left out, so the figures for any edge that is made of them are only a rough guide.", "Coordinates of k are in the reciprocal axes of the conventional cell.", "The remaining notes are on the crystal's structure and ground state.", "A partly filled 5f shell has several states in r²SCAN, and a calculation can end in one that is up to 0.1 eV per atom above the lowest, with another gap and another ranking of the magnetic orders.", "The ground state's moments on uranium are the spins alone, without the orbital moments that spin–orbit coupling brings. The real moments on uranium, and their order, may be quite different, or they may vanish.", "r²SCAN puts the filled 5f levels of uranium too high and the empty ones too low, so the real gap may be much wider than r²SCAN's.", "r²SCAN+rVV10 can choose the wrong magnetic order, or give one to a crystal that really has none."], "caution": "Some of these results are doubtful; see the notes after them.", "values": {"electron_mass_mₑ": 28, "electron_masses_by_direction_mₑ": {"along b": 13, "at 4° from the normal to the ab plane": "over 50", "at 4° from a": "over 50"}, "electron_density_of_states_mass_mₑ": 9.5, "effective_density_of_conduction_states_at_300_K_per_cm3": 7.4e+20, "conduction_bottom_at": "near k = (0.01, 0.12, 0)", "distance_to_the_next_conduction_band_of_its_spin_eV": 0.05, "distance_to_the_conduction_bottom_of_the_other_spin_eV": 0.96, "hole_mass_mₑ": 4.1, "hole_masses_by_direction_mₑ": {"along b": 1.5, "at 18° from the normal to the ab plane": 33, "at 18° from a": "over 50"}, "hole_density_of_states_mass_mₑ": 4.3, "effective_density_of_valence_states_at_300_K_per_cm3": 2.3e+20, "valence_top_at": "Γ", "distance_to_the_next_valence_band_of_its_spin_eV": 0.02, "distance_to_the_valence_top_of_the_other_spin_eV": 0.19}, "structure": {"cell": {"a": 19.234, "b": 4.317, "c": 9.143, "beta": 103.29}, "sites": [["K", "2a", 0, 0, 0], ["K", "4i", 0.3479, 0, 0.6592], ["Tl", "2c", 0, 0, 0.5], ["U", "4i", 0.3312, 0, 0.1663], ["Se", "4i", 0.1747, 0, 0.6314], ["Se", "4i", 0.177, 0, 0.0598], ["Se", "4i", 0.4746, 0, 0.2352]], "relaxed_in": "r²SCAN+rVV10", "starting_structure": "a calculated one from the Alexandria database"}, "ground_state": {"method": "r²SCAN+rVV10", "program": "dft", "energy_above_hull_meV_per_atom": 27, "magnetic_order": "ferromagnetic", "kind_of_order_is_decided_in_this_method": false}, "notes_on_the_results": {"notes": ["Electrons, whose edge lies at a point near k = (0.01, 0.12, 0): 12.8 mₑ along b, 50 at 4° from the normal to the ab plane and 120 at 4° from a, with a harmonic mean of 28.1. Their density-of-states mass, that of one band with both spins which would hold as many carriers as all their valleys do, is 9.52 mₑ. At the edge's own wavevector, the next band of its spin lies 0.40 eV higher. Among the states within 0.1 eV of the edge, that vertical distance falls to about 0.05 eV. The other spin's edge lies about 0.96 eV higher.", "Holes, whose edge lies at Γ: 1.46 mₑ along b, 32.6 at 18° from the normal to the ab plane and 69 at 18° from a, with a harmonic mean of 4.12. Their density-of-states mass, that of one band with both spins which would hold as many carriers as all their valleys do, is 4.32 mₑ. At the edge's own wavevector, the next band of its spin lies 0.16 eV lower. Among the states within 0.1 eV of the edge, that vertical distance falls to about 0.02 eV. The other spin's edge lies about 0.19 eV lower.", "HSE06 puts the conduction bottom at Γ, so the electrons' masses may differ from these.", "HSE06 puts the valence top at zone-boundary point k = (0, 0, 0.5), so the holes' masses may differ from these.", "The gap of these bands, 0.55 eV, is well under HSE06's, 1.55, so their edges may be other states than the real ones, or have other shapes.", "The remaining notes are on the crystal's structure and ground state.", "The magnetic order is undecided, since an order that lay near or below parallel spins in rougher runs has no final run on this structure.", "Relaxing the crystal in its magnetic order failed or led to another order, so its structure is not its own minimum.", "A distortion to a lower symmetry strains the crystal by up to 0.3%, which is averaged out in the structure that is given."], "on_the_method": {"known_error": "We have no test on magnets or on bands as narrow as its electrons' and holes', whose masses depend strongly on the functional, and whose real carriers often hop as small polarons."}}, "run_times": {"this_property": ["r²SCAN+rVV10 single point with band energies, 6 runs (12 atoms, 120 k-points, spin-polarised): from 44 s (bands at 2 k-points) to 2.2 min (bands at 320 k-points) on 16 vCPUs (Intel Xeon), summing to 8.0 min.", "BoltzTraP2, band interpolation and Boltzmann transport (12 atoms, 10 bands, 602 irreducible k-points): 6 s on 4 vCPUs (AMD EPYC).", "Together these used 2.1 vCPU-hours."]}}